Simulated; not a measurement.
{"formula": "Cs2CdH2Br6", "space_group": "C2/m", "property": "spin–orbit splittings at the band edges", "method": {"name": "r²SCAN with spin–orbit coupling", "program": "dft", "known_error": "In our tests on 11 semiconductors with no atom heavier than tellurium, r²SCAN's split-off energies were typically 5% under the measured ones (in Carrier and Wei, arXiv:cond-mat/0403409), while its gaps are usually too narrow, and its spin splittings have had only one test against measurement (Sakano et al., arXiv:1205.3005)."}, "notes": ["The bands, and so the gap, were made self-consistent with spin–orbit coupling, with no atom moved.", "The crystal has an inversion, which with time reversal keeps every level twofold, so no band's spins are split.", "Coordinates of k are in the reciprocal axes of the conventional cell.", "The remaining notes are on the crystal's structure and ground state.", "The gap of a halide in r²SCAN+rVV10 is typically 25 to 35% too narrow, by our tests."], "structure": {"cell": {"a": 12.586, "b": 7.837, "c": 8.865, "beta": 130.21}, "sites": [["Cs", "4i", 0.2402, 0, 0.7291], ["Cd", "2a", 0, 0, 0], ["H", "4i", 0.3721, 0, 0.2463], ["Br", "4i", 0.3032, 0, 0.3283], ["Br", "8j", 0.0147, 0.24, 0.7957]], "relaxed_in": "r²SCAN+rVV10", "starting_structure": "a calculated one from the Alexandria database"}, "values": {"r²SCAN_gap_without_the_coupling_eV": 3.24, "r²SCAN_gap_with_the_coupling_eV": 3.22, "valence_top_at": "zone-boundary point k = (0, 0, 0.5)", "conduction_bottom_at": "Γ", "valence_spin_splitting_meV": 0, "valence_spin_splitting_coefficient_α_eV_Å": 0, "conduction_spin_splitting_meV": 0, "conduction_spin_splitting_coefficient_α_eV_Å": 0}, "ground_state": {"method": "r²SCAN+rVV10", "program": "dft", "energy_above_hull_meV_per_atom": 54, "magnetic_order": "none"}, "notes_on_the_results": {"notes": ["Without the coupling, neither edge is a threefold level that lies clear of the other bands, so no split-off energy is given."]}, "run_times": {"this_property": ["r²SCAN single point, 2 runs (11 atoms): 10 s (3×3×3 k-mesh) and 25 s (5×5×5 k-mesh) on 4 vCPUs (Intel Xeon).", "r²SCAN single point with band energies (11 atoms, 3×3×3 k-mesh, bands at 68 k-points): 6 s on 16 vCPUs (Intel Xeon).", "r²SCAN single point with band energies (11 atoms, 3×3×3 k-mesh, bands at 20 k-points): 10 s on 4 vCPUs (Intel Xeon).", "r²SCAN+SOC single point with band energies (11 atoms, 3×3×3 k-mesh, with a search for the band edges over many further k-points): 11 s on 16 vCPUs (Intel Xeon).", "Together these used 7.5 vCPU-minutes."]}}